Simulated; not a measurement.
{"formula": "Sc2NiPt2Zn", "space_group": "Ibam", "property": "Bader charges", "method": {"name": "r²SCAN, with Bader's analysis of the density", "program": "our DFT code", "known_error": "In our tests on over 100 crystals, our DFT code's and VASP's mean charges of an element differed by 0.01 e in the median, and by about 0.3 e at most, in perchlorates, where our DFT code's match a calculation with all the electrons."}, "notes": ["A Bader charge is not an oxidation state: in a salt it's usually smaller, and in an alloy it also counts how the atoms share the space.", "Our own script averages the atoms' charges, and gives any maximum of the density on a bond between two like atoms of a non-metal or metalloid to those atoms.", "Electrons between the atoms, as in an electride, count as an atom's unless the density has a maximum there.", "The values leave out spin–orbit coupling."], "structure": {"cell": {"a": 5.357, "b": 13.896, "c": 5.374}, "sites": [["Sc", "8j", 0.2445, 0.3247, 0], ["Ni", "4a", 0, 0, 0.25], ["Pt", "8j", 0.2446, 0.1273, 0], ["Zn", "4b", 0.5, 0, 0.25]], "relaxed_in": "r²SCAN", "starting_structure": "a calculated one from the Alexandria database"}, "values": {"mean_charges_e": {"Sc": 1.67, "Ni": -0.08, "Pt": -1.76, "Zn": 0.26}, "mean_basin_volumes_Å3": {"Sc": 10.7, "Ni": 13.3, "Pt": 26.2, "Zn": 12.9}}, "ground_state": {"method": "r²SCAN", "program": "our DFT code", "energy_above_hull_meV_per_atom": 77, "magnetic_order": "none"}, "run_times": {"this_property": ["Our DFT code, r²SCAN single point with Bader charges (12 atoms, 480 k-points): 39 s on 16 vCPUs (Intel Xeon)."]}}